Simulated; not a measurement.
{"formula": "Cu3NbTe2S2", "space_group": "Cmm2", "property": "band gap under pressure", "method": {"name": "r²SCAN, from cells of slightly less and more volume with the shape and atoms relaxed, at 0 K", "program": "dft", "known_error": "In our tests of r²SCAN on nine mostly stiff crystals without moments, the gap's dE/d ln V was on average 1.0 eV from the measured one and its dE/dP 7 meV per GPa, though a soft crystal's error per GPa can be many times that."}, "notes": ["The slopes leave out spin–orbit coupling, which can change them.", "The remaining notes are on the crystal's structure and ground state.", "r²SCAN puts Cu's and Ag's filled d levels too high, so such a compound's gap is typically 0.6 to 1.1 eV too narrow, and can close."], "values": {"gap_slope_with_pressure_meV_per_GPa": -26.9, "gap_slope_with_log_volume_eV": 1.05, "least_direct_gap_slope_with_log_volume_eV": 1.63, "hydrostatic_bulk_modulus_GPa": 39.1}, "structure": {"cell": {"a": 7.96, "b": 8.292, "c": 5.693}, "sites": [["Cu", "2a", 0, 0, 0], ["Cu", "4c", 0.25, 0.25, 0.467], ["Nb", "2a", 0, 0, 0.4872], ["Te", "4d", 0.2726, 0, 0.7507], ["S", "4e", 0, 0.2266, 0.2506]], "relaxed_in": "r²SCAN", "starting_structure": "a calculated one, made by putting other elements into a structure from the Materials Project or the Crystallography Open Database and relaxing it with the learned potential PET-OMat"}, "ground_state": {"method": "r²SCAN", "program": "dft", "energy_above_hull_meV_per_atom": 15, "band_gap_eV": 1.19, "band_gap_with_spin_orbit_eV": 1.13, "magnetic_order": "none"}, "notes_on_the_results": {"notes": ["With 2% less and more volume (steps of 0.02 in ln V), and the shape and atoms relaxed, the pressure changes by +0.82 and −0.75 GPa, which is a bulk modulus of 39.1 GPa. Each 1% of volume changes a by 0.24%, b by 0.40% and c by 0.36%.", "The r²SCAN gap changes by −22 meV when squeezed and by +20 meV when stretched, so dE/d ln V is 1.05 eV and dE/dP is −26.9 meV per GPa.", "The least direct gap changes by −34 meV when squeezed and by +31 meV when stretched, so its dE/d ln V is 1.63 eV and its dE/dP is −41.6 meV per GPa."]}, "run_times": {"this_property": ["r²SCAN relaxation in a fixed cell, 6 runs (8 atoms, 200 k-points): from 10 s (1 step) to 25 s (5 steps) on 16 vCPUs (AMD EPYC), summing to 1.7 min.", "r²SCAN single point with band energies, 3 runs (8 atoms, 48 k-points): from 15 s to 19 s (both of those: bands at 36 k-points) on 4 vCPUs (AMD EPYC), summing to 52 s.", "Together these used 31 vCPU-minutes."]}}